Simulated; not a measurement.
{"formula": "CaTiSiO5", "space_group": "C2/c", "property": "relaxed structure and ground state", "method": {"name": "optB86b-vdW", "program": "VASP 6.6.1", "in_general": "The crystal is relaxed with density functional theory in VASP, a plane-wave PAW code, using optB86b-vdW, a nonlocal van der Waals functional, with spin. DFT starts from a learned potential's guess (PET-MAD or PET-OMat) where that lies near the starting structure, and from the starting structure too where the guess goes far. A few collinear magnetic orders are tried wherever a moment survives, and the relaxation keeps the starting symmetry unless such an order lowers it. All this is at 0 K, for perfectly ordered crystals, without zero-point energy, spin–orbit coupling or a Hubbard U. VASP gives the energies, forces and stresses, and our own optimiser moves the atoms and the cell, with the stress corrected for the finite cutoff."}, "values": {"volume_Å3_per_atom": 11.54, "density_g_per_cm3": 3.52, "formation_energy_eV_per_atom": -3.233, "band_gap_eV": 3.04, "least_direct_gap_eV": 3.13, "magnetic_order": "none"}, "structure": {"cell": {"a": 6.568, "b": 8.724, "c": 7.04, "beta": 113.68}, "sites": [["Ca", "4e", 0, 0.3301, 0.25], ["Ti", "4a", 0, 0, 0], ["Si", "4e", 0, 0.6812, 0.25], ["O", "4e", 0, 0.071, 0.25], ["O", "8f", 0.1038, 0.2121, 0.617], ["O", "8f", 0.1848, 0.4355, 0.9134]], "relaxed_in": "optB86b-vdW", "starting_structure": "a calculated one from the Materials Project", "before_relaxation": {"space_group": "C2/c", "cell": {"a": 6.637, "b": 8.791, "c": 7.118, "beta": 113.81}, "sites": [["Ca", "4e", 0, 0.3293, 0.25], ["Ti", "4a", 0, 0, 0], ["Si", "4e", 0, 0.6809, 0.25], ["O", "4e", 0, 0.0692, 0.25], ["O", "8f", 0.1004, 0.2129, 0.6161], ["O", "8f", 0.1856, 0.4358, 0.9088]]}}, "measured": ["Measured at 298 K, in space group P2_1/c: a = 6.562 Å, b = 8.714 Å, c = 7.068 Å and β = 113.82° (Taylor and Brown, American Mineralogist 61, 435, 1976; COD 9000509). The relaxed volume is 0.1% smaller. The relaxed crystal is more symmetric than the measured one: its cell's shape differs by strains of up to 0.4%, and its atoms are displaced by up to 0.10 Å. The measured crystal has twice as many atoms in its primitive cell."], "notes_on_the_results": {"notes": ["Relaxed CaTiSiO₅: space group C2/c, 16 atoms in the primitive cell, 11.54 Å³ per atom, 3.52 g/cm³", "Neighbours: Ca has 9 O (7 at 2.26 to 2.60 and 2 at 3.20 Å) and 1 Si at 3.06 Å [2 more O at 3.59 Å]. Ti has 6 O (2 at 1.87, 2 at 1.99 and 2 at 2.03 Å) [TiO₆ octahedron]. Si has 4 O at 1.65 Å [SiO₄ tetrahedron, angles 104 to 113°]. O1 has 2 Ti at 1.87 Å (141° apart) and 1 Ca at 2.26 Å. O2 has 1 Si at 1.65 Å, 1 Ti at 2.03 Å (Si–O–Ti 127°) and 2 Ca at 2.41 and 2.60 Å. O3 has 1 Si at 1.65 Å, 1 Ti at 1.99 Å (Si–O–Ti 141°) and 2 Ca at 2.42 and 3.20 Å. The shortest Ti–Si distance is 3.29 Å, Ca–Ti 3.37 Å, Ti–Ti 3.52 Å, Si–Si 3.92 Å and Ca–Ca 3.98 Å.", "Formation energy: −3.233 eV per atom, from fcc Ca (space group Fm-3m), ω-Ti (space group P6/mmm; optB86b-vdW puts this form 11 meV per atom lower than hcp Ti), Si (space group Fd-3m) and O₂ molecules.", "Magnetism: no moments survive from a start with parallel spins.", "Band gap (optB86b-vdW): 3.04 eV, indirect, from a point near k = (0.37, 0.04, −0.25) to Γ. The least direct gap is 3.13 eV, at a point near k = (0, 0.22, 0). Here k is in the reciprocal axes of the conventional cell."]}, "run_times": {"this_calculation": ["The learned potential PET-MAD, first guess at the structure, which DFT may not use (16 atoms): 13 s on 4 vCPUs (AMD EPYC).", "VASP, optB86b-vdW single point, 2 runs (16 atoms): 56 s (30 k-points, spin-polarised, light settings) and 81 s (120 k-points) on 32 vCPUs.", "The learned potential PET-OMat, finite-difference Hessian to precondition DFT's relaxation (16 atoms): 11 s on 4 vCPUs (AMD EPYC).", "VASP, optB86b-vdW relaxation (16 atoms, 30 k-points, 3 steps): 75 s on 32 vCPUs (AMD EPYC).", "VASP, optB86b-vdW single point with band energies (16 atoms, 48 k-points, bands at 178 k-points): 2.6 min on 32 vCPUs (Intel Xeon).", "Together these used 3.3 vCPU-hours."]}}